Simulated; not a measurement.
{"formula": "C13H22O4", "space_group": "P-1", "property": "spin–orbit splittings at the band edges", "method": {"name": "r²SCAN with spin–orbit coupling", "program": "dft", "known_error": "In our tests on 11 semiconductors with no atom heavier than tellurium, r²SCAN's split-off energies were typically 5% under the measured ones (in Carrier and Wei, arXiv:cond-mat/0403409), while its gaps are usually too narrow, and its spin splittings have had only one test against measurement (Sakano et al., arXiv:1205.3005)."}, "notes": ["The bands, and so the gap, were made self-consistent with spin–orbit coupling, with no atom moved.", "The crystal has an inversion, which with time reversal keeps every level twofold, so no band's spins are split.", "Coordinates of k are in the reciprocal axes of the conventional cell.", "The remaining notes are on the crystal's structure and ground state.", "In a crystal of molecules, the gap in r²SCAN+rVV10 was typically 35 to 45% narrower than by G₀W₀ in our tests."], "values": {"r²SCAN_gap_without_the_coupling_eV": 5.81, "r²SCAN_gap_with_the_coupling_eV": 5.81, "valence_top_at": "zone-boundary point k = (0.5, 0, 0)", "conduction_bottom_at": "Γ", "valence_spin_splitting_meV": 0, "valence_spin_splitting_coefficient_α_eV_Å": 0, "conduction_spin_splitting_meV": 0, "conduction_spin_splitting_coefficient_α_eV_Å": 0}, "structure": {"cell": {"a": 5.324, "b": 9.75, "c": 12.297, "alpha": 92.03, "beta": 94.9, "gamma": 103.15}, "sites": [["C", "2i", 0.0553, 0.1304, 0.2651], ["C", "2i", 0.0604, 0.9795, 0.2928], ["C", "2i", 0.1034, 0.7414, 0.2145], ["C", "2i", 0.103, 0.8942, 0.1919], ["C", "2i", 0.1222, 0.6499, 0.1122], ["C", "2i", 0.1374, 0.3442, 0.7364], ["C", "2i", 0.2053, 0.4865, 0.8017], ["C", "2i", 0.2184, 0.66, 0.3863], ["C", "2i", 0.2796, 0.5152, 0.3839], ["C", "2i", 0.3035, 0.2029, 0.2175], ["C", "2i", 0.3362, 0.7454, 0.4909], ["C", "2i", 0.354, 0.1179, 0.1188], ["C", "2i", 0.3549, 0.9667, 0.1458], ["H", "2i", 0.0159, 0.3762, 0.0393], ["H", "2i", 0.0272, 0.1905, 0.3382], ["H", "2i", 0.059, 0.1094, 0.8705], ["H", "2i", 0.1103, 0.8711, 0.7949], ["H", "2i", 0.1191, 0.0714, 0.6733], ["H", "2i", 0.2197, 0.9823, 0.3561], ["H", "2i", 0.198, 0.4566, 0.4516], ["H", "2i", 0.2019, 0.4567, 0.3069], ["H", "2i", 0.2032, 0.1174, 0.0522], ["H", "2i", 0.2393, 0.5758, 0.7498], ["H", "2i", 0.2668, 0.6871, 0.5607], ["H", "2i", 0.3007, 0.2941, 0.74], ["H", "2i", 0.2825, 0.8468, 0.4934], ["H", "2i", 0.293, 0.3089, 0.1947], ["H", "2i", 0.3224, 0.6535, 0.0952], ["H", "2i", 0.3754, 0.4945, 0.8604], ["H", "2i", 0.3835, 0.9071, 0.0727], ["H", "2i", 0.4667, 0.2148, 0.2807], ["H", "2i", 0.4891, 0.5268, 0.3935], ["H", "2i", 0.4532, 0.2379, 0.5038], ["H", "2i", 0.5167, 0.9658, 0.207], ["H", "2i", 0.4613, 0.8307, 0.911], ["O", "2i", 0.0173, 0.5084, 0.1407], ["O", "2i", 0.0255, 0.3139, 0.9761], ["O", "2i", 0.0544, 0.3504, 0.6241], ["O", "2i", 0.3118, 0.7358, 0.2944]], "relaxed_in": "r²SCAN+rVV10", "starting_structure": "a measured one from the Crystallography Open Database"}, "ground_state": {"method": "r²SCAN+rVV10", "program": "dft", "energy_above_hull_meV_per_atom": 135, "magnetic_order": "none"}, "notes_on_the_results": {"notes": ["Without the coupling, neither edge is a threefold level that lies clear of the other bands, so no split-off energy is given."]}, "run_times": {"this_property": ["r²SCAN single point, 2 runs (78 atoms): 10 s (16 k-points) and 31 s (72 k-points) on 16 vCPUs (Intel Xeon).", "r²SCAN single point with band energies, 2 runs (78 atoms, 16 k-points): 13 s (bands at 29 k-points) and 50 s (bands at 74 k-points) on 16 vCPUs.", "r²SCAN+SOC single point with band energies (78 atoms, 16 k-points, with a search for the band edges over many further k-points): 33 s on 16 vCPUs (Intel Xeon).", "Together these used 37 vCPU-minutes."]}}